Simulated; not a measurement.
{"formula": "W3Mo", "space_group": "R-3m", "property": "plasma frequency and Fermi velocity", "method": {"name": "r²SCAN", "program": "The DFT code and BoltzTraP2 26.3.1", "known_error": "In our tests on 28 metals, its plasma frequencies missed the measured ones by 13% in the median and were mostly too high, most of all in the magnets Fe and FeSn, at 1.7 and 2.6 times the measured."}, "notes": ["BoltzTraP2 interpolated the bands from 371 irreducible k-points. The sums over the Fermi surface are at 300 K, without spin–orbit coupling. The plasma frequency is Drude's, unscreened. All electrons are taken to have one mean free path λ, which isn't calculated. Correlations that make electrons heavier are left out."], "structure": {"cell": {"a": 8.95, "c": 2.741}, "sites": [["W", "9d", 0.5, 0, 0.5], ["Mo", "3b", 0, 0, 0.5]], "relaxed_in": "r²SCAN", "starting_structure": "a calculated one from the Alexandria database"}, "values": {"plasma_frequency_eV": 7.6, "rms_fermi_velocity_1e5_m_per_s": 9.29, "resistivity_times_mean_free_path_1e-16_ohm_m2": 8.35, "lowest_plasma_frequency_eV": 7.56, "highest_plasma_frequency_eV": 7.69, "resistivity_times_mean_free_path_along_best_axis_1e-16_ohm_m2": 8.17, "resistivity_times_mean_free_path_along_worst_axis_1e-16_ohm_m2": 8.43}, "ground_state": {"method": "r²SCAN", "program": "dft", "energy_above_hull_meV_per_atom": 3, "magnetic_order": "none"}, "notes_on_the_results": {"notes": ["The plasma frequency is 7.56 eV in the ab plane and 7.69 along c, with a root mean square of 7.60.", "The resistivity times λ is 8.43 × 10⁻¹⁶ Ω m² in the ab plane and 8.17 along c, with a harmonic mean of 8.35."]}, "run_times": {"this_property": ["r²SCAN single point with band energies, 3 runs (4 atoms, 686 k-points): from 7 s (bands at 155 k-points) to 13 s (bands at 320 k-points) on 4 vCPUs (AMD EPYC), summing to 29 s.", "BoltzTraP2, band interpolation and Boltzmann transport, 2 runs (4 atoms, 8 bands): 14 s (155 irreducible k-points) and 15 s (371 irreducible k-points) on 4 vCPUs (Intel Xeon).", "Together these used 3.9 vCPU-minutes."]}}